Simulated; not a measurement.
{"formula": "YbSi2O2N2", "space_group": "P1", "property": "spin–orbit splittings at the band edges", "method": {"name": "r²SCAN with spin–orbit coupling", "program": "dft", "known_error": "In our tests on 11 semiconductors with no atom heavier than tellurium, r²SCAN's split-off energies were typically 5% under the measured ones (in Carrier and Wei, arXiv:cond-mat/0403409), while its gaps are usually too narrow, and its spin splittings have had only one test against measurement (Sakano et al., arXiv:1205.3005)."}, "notes": ["The bands, and so the gap, were made self-consistent with spin–orbit coupling, with no atom moved.", "The remaining notes are on the crystal's structure and ground state.", "r²SCAN binds trivalent Yb too weakly, by about 0.6 eV for each Yb atom beyond its usual error, and divalent YbCl₂ by 0.4, in our tests against measurement.", "r²SCAN puts ytterbium's filled 4f states too high, so the real gap may be much wider than r²SCAN's.", "With spin–orbit coupling a gap in r²SCAN is usually too narrow, so it needn't be nearer the real one than the gap without."], "structure": {"cell": {"a": 6.945, "b": 7.065, "c": 7.18, "alpha": 88.8, "beta": 85.22, "gamma": 75.53}, "sites": [["Yb", "1a", 0, 0, 0], ["Yb", "1a", 0.018, 0.0092, 0.5103], ["Yb", "1a", 0.4742, 0.1081, 0.2485], ["Yb", "1a", 0.4966, 0.1159, 0.7583], ["Si", "1a", 0.1354, 0.4442, 0.935], ["Si", "1a", 0.2219, 0.4489, 0.5203], ["Si", "1a", 0.3262, 0.6705, 0.1818], ["Si", "1a", 0.4093, 0.6725, 0.7703], ["Si", "1a", 0.6336, 0.4541, 0.4359], ["Si", "1a", 0.7124, 0.4507, 0.0203], ["Si", "1a", 0.8318, 0.6631, 0.6881], ["Si", "1a", 0.9123, 0.6659, 0.2702], ["O", "1a", 0.2247, 0.2247, 0.0072], ["O", "1a", 0.232, 0.2195, 0.5076], ["O", "1a", 0.2598, 0.8933, 0.2547], ["O", "1a", 0.2657, 0.889, 0.7551], ["O", "1a", 0.678, 0.233, 0.0064], ["O", "1a", 0.6896, 0.2318, 0.5105], ["O", "1a", 0.8026, 0.895, 0.2596], ["O", "1a", 0.8147, 0.8831, 0.7604], ["N", "1a", 0.0022, 0.6193, 0.4914], ["N", "1a", 0.1141, 0.6236, 0.1025], ["N", "1a", 0.2884, 0.4887, 0.7416], ["N", "1a", 0.399, 0.4964, 0.3535], ["N", "1a", 0.4989, 0.6327, 0.9904], ["N", "1a", 0.6154, 0.6294, 0.6089], ["N", "1a", 0.7807, 0.4952, 0.2404], ["N", "1a", 0.9, 0.4847, 0.8579]], "relaxed_in": "r²SCAN", "starting_structure": "a guess, made by putting other elements into another crystal's structure, and relaxing or resizing it with learned potentials"}, "values": {"r²SCAN_gap_without_the_coupling_eV": 0.24, "r²SCAN_gap_with_the_coupling_eV": 0.0}, "ground_state": {"method": "r²SCAN", "program": "dft", "energy_above_hull_meV_per_atom": 25, "magnetic_order": "none"}, "notes_on_the_results": {"notes": ["With the coupling any gap is under 0.05 eV in this functional, so there are no band edges to tell of.", "The remaining notes are on the crystal's structure and ground state.", "Spin–orbit coupling takes the ground state's density of states at the Fermi level from 0.00 to 1.02 per eV per atom."]}, "run_times": {"this_property": ["r²SCAN+SOC single point with band energies (28 atoms, 48 k-points, with a search for the band edges over many further k-points): 5.4 min on 16 vCPUs (Intel Xeon)."]}}